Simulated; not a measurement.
{"formula": "La6Sb5As", "space_group": "C2/m", "property": "relaxed structure and formation energy", "method": {"name": "r²SCAN+rVV10", "program": "dft"}, "notes": ["A learned potential took the relaxation's first steps, and DFT finished it. No distortion of lower symmetry was looked for, except any that an order of spins or orbitals brings, so the crystal may be unstable against one.", "The values with spin–orbit coupling rest on a further run, with no atom moved. All the others leave it out.", "The hull is built from a list of measured and predicted phases of these elements, in the same method. Most of those were relaxed by a learned potential and then loosely by DFT, which in a few left the potential's cell as it was.", "A label such as La1 counts that element's sites, in the structure's order.", "The formation energy is relative to double hcp La, rhombohedral Sb and grey As.", "Our list of phases has no other structure of this formula, so none was compared."], "caution": "Some of these results are doubtful; see the notes after them.", "values": {"formation_energy_eV_per_atom": -1.559, "energy_above_hull_meV_per_atom": 13, "cohesive_energy_eV_per_atom": 5.09, "band_gap_eV": 0.0, "states_at_fermi_level_per_eV_per_atom": 0.07, "unenhanced_sommerfeld_coefficient_mJ_per_K2_per_mol_of_atoms": 0.16, "density_g_per_cm3": 6.19, "volume_Å3_per_atom": 33.91, "magnetic_order": "none", "formation_energy_with_spin_orbit_eV_per_atom": -1.565, "band_gap_with_spin_orbit_eV": 0.0, "states_at_fermi_level_with_spin_orbit_per_eV_per_atom": 0.09, "dimensions_of_bonding": 3, "is_polar": false, "nearest_neighbours_Å": {"La–As": 3.15, "La–Sb": 3.23}, "neighbours": {"La1": "1 As at 3.16 Å and 5 Sb (4 at 3.25 and 1 at 3.32 Å)", "La2": "1 As at 3.15 Å and 5 Sb at 3.23 to 3.29 Å", "Sb1": "6 La (4 at 3.23 and 2 at 3.32 Å) [octahedron]", "Sb2": "6 La (2 at 3.23, 2 at 3.25 and 2 at 3.29 Å) [octahedron]", "Sb3": "6 La (2 at 3.24 and 4 at 3.25 Å) [octahedron]", "As": "6 La (4 at 3.15 and 2 at 3.16 Å) [AsLa₆ octahedron]"}, "lowest_mixture_of_other_formulas": [{"formula": "LaSb", "space_group": "Fm-3m", "share_of_atoms": 0.833, "formation_energy_eV_per_atom": -1.52, "structure_is_from": "the Materials Project"}, {"formula": "LaAs", "space_group": "Fm-3m", "share_of_atoms": 0.167, "formation_energy_eV_per_atom": -1.834, "structure_is_from": "the Materials Project"}], "energy_above_that_mixture_meV_per_atom": 13}, "structure": {"cell": {"a": 7.931, "b": 13.729, "c": 7.927, "beta": 109.47}, "sites": [["La", "4i", 0.258, 0, 0.7458], ["La", "8j", 0.2435, 0.3379, 0.7444], ["Sb", "2a", 0, 0, 0], ["Sb", "4g", 0, 0.3304, 0], ["Sb", "4h", 0, 0.1662, 0.5], ["As", "2d", 0, 0.5, 0.5]], "relaxed_in": "r²SCAN+rVV10", "before_relaxation": {"source": "a calculated one from the Alexandria database", "space_group": "C2/m", "cell": {"a": 7.947, "b": 13.755, "c": 7.941, "beta": 109.5}, "sites": [["La", "4i", 0.2582, 0, 0.7458], ["La", "8j", 0.2433, 0.338, 0.7442], ["Sb", "2a", 0, 0, 0], ["Sb", "4g", 0, 0.3302, 0], ["Sb", "4h", 0, 0.1662, 0.5], ["As", "2d", 0, 0.5, 0.5]]}}, "notes_on_the_results": {"notes": ["The states at the Fermi level are averaged over about 0.1 eV. Its bands overlap so little that this average may be what gives it most of them, so they and the Sommerfeld coefficient are only rough.", "The relaxed crystal is itself among the listed phases, one from Alexandria.", "No lower state came from starting with parallel spins.", "It has no gap, as the valence and conduction bands overlap, by at least 0.20 eV.", "With spin–orbit coupling it has no gap, as the valence and conduction bands overlap by at least 0.37 eV. Without it there is none, as they overlap by at least 0.20 eV. The two overlaps come from different k-points, so a change in them needn't all be the coupling's.", "Its bands, in r²SCAN+rVV10, touch or overlap only slightly, and that functional can close a real gap."], "on_the_method": {"known_error": "On compounds with a large volume per atom in our tests, it missed measured formation enthalpies by 0.06 eV per atom and volumes by 1.7% on average. Its competing phases and elements may have used any of our builds. Put on one zero, their energies agreed within 0.13 meV per atom in nine of ten, but about one magnetic run in fifty ended in another state."}}, "run_times": {"relaxation_and_ground_state": ["The learned potential PET-MAD, first guess at the structure, which DFT may not use (12 atoms): 19 s on 4 vCPUs (AMD EPYC).", "r²SCAN+rVV10 single point (12 atoms, 3×3×3 k-mesh, spin-polarised): 24 s on 4 vCPUs (AMD EPYC).", "r²SCAN+rVV10 single point, 4 runs (12 atoms): from 9 s (84 k-points, light settings) to 19 s (240 k-points) on 16 vCPUs (AMD EPYC), summing to 59 s.", "r²SCAN+rVV10 relaxation (12 atoms, 96 k-points, 4 steps): 17 s on 16 vCPUs (AMD EPYC).", "r²SCAN+rVV10 single point with band energies, 2 runs (12 atoms, 5×5×5 k-mesh): 16 s (bands at 28 k-points) and 25 s (bands at 193 k-points) on 16 vCPUs (AMD EPYC).", "r²SCAN+rVV10 single point with density of states (12 atoms, 60 k-points, 480-point k-mesh for the density of states): 29 s on 16 vCPUs (AMD EPYC).", "r²SCAN+rVV10+SOC single point with density of states (12 atoms, 60 k-points, 480-point k-mesh for the density of states): 2.1 min on 16 vCPUs (AMD EPYC).", "r²SCAN+rVV10+SOC single point with band energies (12 atoms, 60 k-points, bands at 11 k-points): 34 s on 16 vCPUs (AMD EPYC).", "Together these used 85 vCPU-minutes."]}}